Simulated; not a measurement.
{"formula": "CaZn", "space_group": "Cmcm", "property": "electric field gradients and quadrupole couplings", "method": {"name": "r²SCAN", "program": "dft", "known_error": "In our tests on 74 crystals, 83 quadrupole couplings of various elements lay typically 10% from the measured ones, and within 25% four times in five, though small ones can be far off."}, "notes": ["The gradients are for atoms at rest. Vzz is the tensor's principal value of largest size. A coupling is the size of eQVzz/h, for the isotope's tabulated quadrupole moment Q (Stone, IAEA, INDC(NDS)-0833, 2021)."], "caution": "Some of these results are doubtful; see the notes after them.", "values": {"sites": {"Ca": {"Vzz_1e21_V_per_m2": 0.57, "asymmetry": 0.76, "isotope": "43Ca", "quadrupole_coupling_size_MHz": 0.559, "highest_NQR_line_MHz": 0.112}, "Zn": {"Vzz_1e21_V_per_m2": 3.85, "asymmetry": 0.72, "Vzz_axis": "along a", "isotope": "67Zn", "quadrupole_coupling_size_MHz": 11.4, "highest_NQR_line_MHz": 3.15}}}, "structure": {"cell": {"a": 4.216, "b": 11.246, "c": 4.41}, "sites": [["Ca", "4c", 0, 0.1453, 0.25], ["Zn", "4c", 0, 0.4392, 0.25]], "relaxed_in": "r²SCAN", "starting_structure": "a calculated one from the Materials Project"}, "ground_state": {"method": "r²SCAN", "program": "dft", "energy_above_hull_meV_per_atom": 0, "magnetic_order": "none"}, "notes_on_the_results": {"notes": ["At Ca, a coarser mesh of k-points may change the gradient by up to a quarter, or by 0.04 × 10²¹ V/m² where it is small."]}, "run_times": {"this_property": ["r²SCAN single point with electric field gradients, 2 runs (4 atoms): 6 s (3,900 k-points) and 12 s (9,600 k-points) on 16 vCPUs (AMD EPYC)."]}}